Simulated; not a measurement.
{"what": "the Hf 4f XPS line, atom by atom", "series": ["the Hf 4f line in this stack, by the atom's bonds and depth, with typical atoms of the commonest and the most unlike bondings", "the core lines of HfO₂/SiO₂ on Si(001) and of stacks of the same bonding, by the channel's share of Ge"], "stack": "HfO₂/SiO₂ on Si₀.₅Ge₀.₅(001)", "model": "The clean cell has 289 atoms and is 10.9 × 10.9 Å in the plane. It repeats 16 Å of Si₀.₅Ge₀.₅, 6 Å of amorphous SiO₂, 10 Å of amorphous HfO₂ and 6 Å of amorphous SiO₂, with no vacuum. The cell is a periodic stack of 16 Å of Si₀.₅Ge₀.₅(001), at Si's r²SCAN lattice in the plane, and 10 Å of amorphous HfO₂, of about 9.5 g/cm³, with 6 Å of amorphous SiO₂ between them on each side. The alloy is ordered, and its outermost plane on each face is all Si. The channel's two faces have 24 Si–O and 4 Si–H bonds, and 2 Si–Si between their own atoms. The film has just enough oxygen to close every shell. The learned potentials NEP89 and PET-MAD melted the film and cooled it over about 160 ps, with restraints that kept the faces' chosen bonds, the layers and a small dipole, and kept it from crystallising. It was chosen from several such quenches for a clean gap and a weak field in the channel, in r²SCAN, as HfO₂/SiO₂ on Si(001), whose elements were then changed. r²SCAN made and undid 12 defects in it, to let it settle, and relaxed its atoms and its period. A real interface has many local structures, and this is only one model.", "method": "XPS binding energies by ΔSCF in VASP 6.6.1, with plane waves to 420 eV and PAW potentials, in the screened hybrid HSE06, the meta-GGA r²SCAN and the GGA PBEsol, each self-consistent. A binding energy is the total energy with one core electron taken from one atom, less the ground state's, with the atoms held. The valence electrons relax about the hole. The hole is spherical and has no spin, and the other core electrons are frozen, so there are no multiplets, spin–orbit splittings, satellites or widths. The structures were relaxed beforehand in our DFT code's HSE06. The runs have the one k-point (¼, ¼, ¼). The electron leaves the cell, and the hole's periodic images are removed by this study's own solution of Komsa and Pasquarello's model, with the layers' calculated optical permittivities. That leaves a lone hole at its nearest interface, with the thick layer on each side going on for ever, and with any layer of under 8.5 Å between them as it is. No layer has free carriers. The PAW files are Ge_d_GW, H, Hf_sv_GW, O and Si_GW. VASP's warning from BRMIX comes once, as a charged cell's run starts from neutral atoms' densities, and is harmless there. Where mixing didn't settle, a run went on by direct minimisation, and any error from FEXCP is that first try's.", "known_errors": "Against measurements, this study's HSE06 values (r²SCAN's at metals) were off on average by 0.32 eV (28.4%) in 55 shifts of atoms at interfaces or defects (with the right sign in 50 of the 51 of 0.3 eV or more), 0.33 eV (12.1%) in 16 shifts between layers (with the right sign in 16 of the 16 of 0.3 eV or more) and 0.42 eV (42% of a typical shift of 1 eV) in 38 lines counted from another element's or from a metal's Fermi level. Our marks are 25% with nine right signs in ten for each of the first two groups, and 0.5 eV for the third. By those, the first misses. Without GeO₂'s values, whose miss led us to change Ge's PAW file, the first group was 0.29 eV (26.6%) off, and the first misses. 49 more measured values have no calculated one. A measured peak's assignment to a bonding is itself often inferred, and some were measured on another shell, as Ga's and Ge's 3d. As a test of the frozen core, HSE06's shifts between gas molecules were set against all-electron ΔSCF in PySCF: Hf 4f was, on average over 3 shifts, 0.29 eV (21%) too large. In r²SCAN, a cell of twice the area moved six shifts in three clean stacks by up to 0.04 eV (4% of a shift of 1 eV), and a 4 × 4 mesh of k-points by up to 0.01. A shift between two layers includes this model's interface dipole. Its error can only be judged from the band offsets, which have the functional's own error too. In our DFT code's HSE06 its barrier for holes from amorphous HfO₂ into amorphous SiO₂, as a mean over its interfaces, is 0.54 eV (53%) under the median of 2 laboratories' measurements.", "notes": ["A hole and its periodic images can pull an empty level under the filled ones, and the lowest state then has electrons in that level, which sudden photoemission need not put there. Where that happened or was likely, or the run didn't settle, the value is instead that of the state which direct minimisation reaches from the ground state's orbitals, with no empty bands, of which VASP warns. That is so in HSE06, r²SCAN and PBEsol for Hf283, Hf176, Hf136, Hf208, Hf204, Hf278 and Hf266.", "No value is given where a run didn't converge or gave no result. That is so in HSE06, r²SCAN and PBEsol for Hf140."], "conventions": "A shift is positive where the binding energy is higher, and counts from a layer's mean line in the clean stack: Hf 4f from that of the amorphous HfO₂. A mean line is that of the layer's regular inner atoms, with their mean initial state and the mean screening of up to three of them. A shift's initial-state part is that of the core's Kohn–Sham level in the ground state, and its final-state part is the rest, which comes from how the hole is screened. Each binding energy is calculated as a difference from the same line in a gas. A shift uses no measured value. The valence edge of Si₀.₅Ge₀.₅ is its bulk's, at the layer's middle in the clean stack, in each functional's own bands, and a crystal's includes spin–orbit coupling. Its distance from this cell's last filled level is our DFT code's, with r²SCAN's for PBEsol. A measurement from the Fermi level is higher by that level's height over the edge. An IAO charge is an atom's charge in our DFT code's intrinsic atomic orbitals, in HSE06, without the hole. Atoms keep their numbers in the clean stack. A depth counts from the plane that divides two layers, which an interface's own atoms can lie on either side of. Interface 1 is the upper (001) face of Si₀.₅Ge₀.₅ under SiO₂. Interface 2 is the first interface of SiO₂ with HfO₂. Interface 3 is the second interface of SiO₂ with HfO₂. Interface 4 is the lower (001) face of Si₀.₅Ge₀.₅ under SiO₂.", "mean_lines": [{"line": "Hf 4f", "layer": "amorphous HfO₂", "inner_atoms": 13, "of_which_a_hole_counts_in_the_mean": 3, "shift_eV": "the zero", "Hf 4f binding energy from the valence edge of Si₀.₅Ge₀.₅, less that of gaseous HfF₄ from the vacuum, eV": {"HSE06": -7.8, "r²SCAN": -7.53, "PBEsol": -7.47}, "standard_deviation_of_their_initial_state_shifts_in_PBEsol_eV": 0.19, "slope_of_the_layer's_initial_state_shifts_along_z_in_PBEsol_eV_per_nm": 0.02, "part of the line that is screening by the other layers, in the continuum model, eV": 0.01}], "atoms_with_a_hole": [{"atom": "Hf140", "place": "0.7 Å into the amorphous SiO₂ from interface 2", "bonds_angstrom": {"O201": 1.957, "O252": 2.012, "O173": 2.015, "O286": 2.029, "O139": 2.182}, "iao_charge": 1.69}, {"atom": "Hf208", "place": "2.1 Å into the amorphous HfO₂ from interface 2", "bonds_angstrom": {"O128": 2.08, "O286": 2.114, "O277": 2.141, "O125": 2.16, "O256": 2.175, "O200": 2.263, "O273": 2.351, "O173": 2.46}, "iao_charge": 1.53, "Hf 4f shift, eV": {"HSE06": 0.35, "r²SCAN": 0.36, "PBEsol": 0.34}, "parts_of_PBEsol's_shift_eV": {"initial_state": 0.33, "final_state": 0.01}}, {"atom": "Hf176", "place": "4.0 Å into the amorphous HfO₂ from interface 2", "bonds_angstrom": {"O234": 2.067, "O124": 2.109, "O238": 2.113, "O128": 2.13, "O284": 2.143, "O212": 2.18, "O200": 2.301}, "iao_charge": 1.55, "Hf 4f shift, eV": {"HSE06": 0.07, "r²SCAN": 0.07, "PBEsol": 0.07}, "parts_of_PBEsol's_shift_eV": {"initial_state": 0.07, "final_state": 0.0}}, {"atom": "Hf283", "place": "4.9 Å into the amorphous HfO₂ from interface 2", "bonds_angstrom": {"O149": 1.965, "O128": 2.032, "O273": 2.109, "O227": 2.117, "O279": 2.171, "O212": 2.202}, "iao_charge": 1.56, "Hf 4f shift, eV": {"HSE06": 0.07, "r²SCAN": 0.06, "PBEsol": 0.05}, "parts_of_PBEsol's_shift_eV": {"initial_state": 0.07, "final_state": -0.02}}, {"atom": "Hf136", "place": "3.7 Å into the amorphous HfO₂ from interface 3", "bonds_angstrom": {"O226": 1.977, "O167": 2.039, "O124": 2.072, "O288": 2.091, "O238": 2.095, "O165": 2.357}, "iao_charge": 1.56, "Hf 4f shift, eV": {"HSE06": -0.23, "r²SCAN": -0.23, "PBEsol": -0.23}, "parts_of_PBEsol's_shift_eV": {"initial_state": -0.24, "final_state": 0.01}}, {"atom": "Hf204", "place": "2.8 Å into the amorphous HfO₂ from interface 3", "bonds_angstrom": {"O240": 1.891, "O219": 2.029, "O193": 2.031, "O288": 2.086, "O137": 2.197}, "iao_charge": 1.59, "Hf 4f shift, eV": {"HSE06": -0.06, "r²SCAN": -0.08, "PBEsol": -0.06}, "parts_of_PBEsol's_shift_eV": {"initial_state": -0.18, "final_state": 0.12}}, {"atom": "Hf278", "place": "0.3 Å into the amorphous SiO₂ from interface 3", "bonds_angstrom": {"O157": 1.961, "O184": 2.039, "O235": 2.093, "O226": 2.117, "O191": 2.234, "O186": 2.256, "O145": 2.398}, "iao_charge": 1.61, "Hf 4f shift, eV": {"HSE06": 0.05, "r²SCAN": 0.06, "PBEsol": 0.05}, "parts_of_PBEsol's_shift_eV": {"initial_state": -0.12, "final_state": 0.17}}, {"atom": "Hf266", "place": "0.8 Å into the amorphous SiO₂ from interface 3", "bonds_angstrom": {"O184": 1.948, "O155": 1.991, "O187": 2.084, "O145": 2.111, "O219": 2.161, "O192": 2.485}, "iao_charge": 1.65, "Hf 4f shift, eV": {"HSE06": 0.48, "r²SCAN": 0.46, "PBEsol": 0.45}, "parts_of_PBEsol's_shift_eV": {"initial_state": 0.23, "final_state": 0.22}}], "agreement_of_the_functionals_on_those_shifts": {"margin": 0.1, "all methods": {"on_each_atom's_sign": {"agree": 3, "disagree": 0, "too_close_to_tell": 4}, "on_each_pair's_order": {"agree": 17, "disagree": 0, "too_close_to_tell": 4}}, "r²SCAN against HSE06": {"on_each_atom's_sign": {"agree": 3, "disagree": 0, "too_close_to_tell": 4}, "on_each_pair's_order": {"agree": 17, "disagree": 0, "too_close_to_tell": 4}, "mean_difference": -0.00429, "mean_absolute_difference_as_percent_of_the_mean_size": 5.3, "mean_absolute_difference_in_changes_between_atoms_as_percent_of_their_mean_size": 5.4}, "PBEsol against HSE06": {"on_each_atom's_sign": {"agree": 3, "disagree": 0, "too_close_to_tell": 4}, "on_each_pair's_order": {"agree": 18, "disagree": 0, "too_close_to_tell": 3}, "mean_difference": -0.00857, "mean_absolute_difference_as_percent_of_the_mean_size": 4.6, "mean_absolute_difference_in_changes_between_atoms_as_percent_of_their_mean_size": 4.7}}, "PBEsol's initial-state shifts of all the Hf atoms, with no hole": [{"layer": "amorphous HfO₂", "bonded_to": "five O", "atoms": 2, "mean_eV": 0.11, "range_eV": [-0.18, 0.39]}, {"layer": "amorphous HfO₂", "bonded_to": "six O", "atoms": 18, "mean_eV": -0.04, "range_eV": [-0.41, 0.23]}, {"layer": "amorphous HfO₂", "bonded_to": "seven O", "atoms": 12, "mean_eV": -0.02, "range_eV": [-0.32, 0.38]}, {"layer": "amorphous HfO₂", "bonded_to": "eight O", "atoms": 1, "mean_eV": 0.33}], "median minutes for one hole on 32 CPUs, with each functional starting from the last one's orbitals": {"PBEsol": 4.5, "r²SCAN": 7.7, "HSE06": 587.2}, "run_times": ["single points of the ground state in VASP, in PBEsol, then r²SCAN, then HSE06 (289 atoms): 10,082 s on 32 vCPUs (AMD EPYC).", "single points with a core hole and no empty bands in VASP, from PBEsol's ground state, in PBEsol, then r²SCAN, then HSE06, 7 runs (289 atoms): 28,818 to 39,636 s each on 32 vCPUs (AMD EPYC, Intel Xeon).", "single points with a core hole and no empty bands in VASP, from PBEsol's ground state, in PBEsol, then r²SCAN, 2 runs (289 atoms): 3,003 to 3,824 s each on 32 vCPUs (AMD EPYC).", "single points in VASP, with no result as it passed its time limit: 43,204 s on 32 vCPUs (Intel Xeon)."]}